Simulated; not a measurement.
{"formula": "BaF2", "space_group": "Pnma", "property": "point defect", "of": {"defect": "interstitial F"}, "method": {"name": "r²SCAN supercell at one k-point, searched from several starting structures in PBEsol, relaxed in VASP, given its energies by single points in our DFT code, corrected for its size, and set against HSE06's band edges", "program": "VASP 6.6.1 for the supercells' structures, with our DFT code for their energies, our DFT code for the band edges and the permittivity, and pydefect 0.10.1 for the correction", "known_error": "This sort of defect wasn't checked systematically, but donors' levels deeper than 0.1 eV were 0.4 eV from measured ones on average, and anion vacancies' 0.6 eV; formation energies were 0.5 eV off for Schottky and Frenkel pairs, nearly all in halides, and a like calculation of neutral oxygen vacancies was 0.8 eV off. All those tests but the oxygen vacancies' had VASP's energies for the supercells, and not our DFT code's. The cells weren't relaxed again in our DFT code, which would usually change the energies only slightly. A capture's relaxation and emission peak are more sensitive to that."}, "notes": ["Charges from +3 to −1 were calculated, in a supercell of 48 atoms whose images lie 10.4 Å apart. There, at one mean-value k-point, away from Γ, VASP relaxed 19 defect structures with PBEsol, and then, with r²SCAN, the best at each charge that the defect held. A relaxation stops, often at its first step in the second functional, once it is predicted to gain under 4 meV more in the first or 8 meV in the second, and that gain is counted. One that runs out of steps may have up to 50 meV left. The size correction (after Kumagai and Oba) uses a static permittivity of 10.1 to 11.3 by axis.", "The remaining notes are on the crystal's structure and ground state.", "A real form can lie above another if it is made at high pressure or temperature. DFT can also misrank two forms, as r²SCAN puts rutile above anatase, and hcp Co above bcc.", "The gap of a halide in r²SCAN is typically 25 to 35% too narrow, by our tests."], "caution": "Some of these results are doubtful; see the notes after them.", "values": {"host_band_gap_eV": 9.12, "stable_charges": [1, 0, -1], "transition_levels": [{"charges": "+1/0", "above_valence_band_eV": 1.0, "below_conduction_band_eV": 8.12}, {"charges": "0/-1", "above_valence_band_eV": 2.19, "below_conduction_band_eV": 6.93}], "formation_energy_with_fermi_level_at_valence_band_top_eV": {"+1": 0.57, "0": 1.56, "-1": 3.75}, "formation_energy_with_fermi_level_in_mid_gap_eV": -0.81, "growth_for_these_energies": {"favours_the_defect": "most", "chemical_potentials_from_elements_at_0_K_eV": {"F": -1.09}, "in_equilibrium_with": ["F₂ gas at 1000 K and 1 bar"]}, "opposite_growth": {"chemical_potentials_from_elements_at_0_K_eV": {"F": -6.25}, "in_equilibrium_with": ["elemental Ba"], "adds_to_formation_energy_eV": 5.16}, "unpaired_electrons": {"+1": 0, "0": 1, "-1": 0}, "capture_of_a_carrier": {"charge_before": 0, "captures": "electron", "zero_phonon_line_eV": 6.93, "relaxation_energy_eV": 2.71, "mean_phonon_energy_meV": 45, "huang_rhys_factor": null, "classical_barrier_to_nonradiative_capture_eV": 1.65, "emission_peak_if_radiative_eV": 4.22, "emission_width_at_300_K_eV": 0.98}}, "structure": {"cell": {"a": 6.692, "b": 4.042, "c": 7.929}, "sites": [["Ba", "4c", 0.2492, 0.25, 0.1161], ["F", "4c", 0.3578, 0.25, 0.4308], ["F", "4c", 0.4699, 0.25, 0.8305]], "relaxed_in": "r²SCAN", "starting_structure": "a calculated one from the Materials Project"}, "ground_state": {"method": "r²SCAN", "program": "our DFT code", "energy_above_hull_meV_per_atom": 20, "magnetic_order": "none"}, "notes_on_the_results": {"notes": ["Aligned by the mean electrostatic potential, HSE06's valence-band top lies 1.03 eV below r²SCAN's, and its conduction-band bottom 0.34 eV above r²SCAN's, whose gap is 7.75 eV with the supercell's settings. Unless it is said below, a deep level stays put while those edges move, so its depth changes by that edge's shift.", "The formation energies and levels are from single points in our DFT code with r²SCAN, at the same k-point, on the structures that VASP relaxed: the perfect cell's and the defect's at charges of +1, 0 and −1. The elements' energies are our DFT code's too, as the chemical potentials are. The structures, the spins, the orbitals that decide which states count and the relaxation that follows a capture are VASP's. So are r²SCAN's own gap and band edges above, and the energy by which the perfect crystal traps a carrier, which therefore compares only roughly with the energies here.", "At a charge of −1, it has 4 F at 2.37 to 2.60 Å and 4 Ba at 2.44 to 2.63 Å. At a charge of 0, with one unpaired electron and 86% of the atoms' spin on two F, it has 1 F at 1.94 Å, and one F atom has moved 1.1 Å away from it. At a charge of +1, it has 1 F at 1.69 Å, and one F atom has moved 1.0 Å away from it.", "From its element at 0 K, whatever else that would form, it costs 1.09 eV less.", "At a charge of 0 the defect can capture an electron from the conduction-band bottom, which frees 6.93 eV. The atoms then move, by 10.1 amu^½ Å in mass-weighted distance, and give 2.71 eV to phonons, so the emission peaks at 4.22 eV. Of that relaxation, 0.60 eV is the correction for the cell's size, mostly for the ions' polarisation beyond it. The motion and its forces are only those within the cell. By the forces that set off that motion, the phonons' mean energy is 45 meV, and so the Huang–Rhys factor is 60. That makes the band 0.82 eV wide at half its height in the cold, and 0.98 eV at 300 K. The two states' parabolas cross 1.6 eV up, which is the classical barrier to capture without light. Any error in HSE06's gap passes into these energies. Stiff modes rule the phonons' mean energy, and far softer ones the atoms' motion, so that Huang–Rhys factor can't be trusted. The electron is taken from its band's edge, though by this method it first traps itself in this crystal, by 0.57 eV, which would lower the zero-phonon line by as much. In our tests in GaN, this method's emission peaks were 0.15 to 0.9 eV too low.", "F₂ is taken as no richer than at 1000 K and 1 bar, and all else is at 0 K. With the Fermi level less than 5.37 eV below the conduction-band bottom its energy is below zero, so it would form until it had pushed the Fermi level back.", "The level (+1/0) lies inside r²SCAN's own valence band, and would leave the gap if it moved with that edge to HSE06's. By this method, the last hole at a charge of +1 is bound hardly more deeply, if at all, than one that traps itself in the perfect crystal, which gains 1.56 eV with its self-interaction avoided. So it may belong or pass to the host, and that charge may not be stable. Each charge's spin was chosen at a k-point that splits degenerate levels, and in PBEsol unless another came close there, so a higher one may be the true one. Only its likeliest places were calculated, so a lower one may have been missed. Only the nearest neighbours are listed, so longer bonds may be left out. HSE06 often makes so wide a gap too narrow, by a few tenths of an eV or, in the widest, by over 2 eV, so levels may lie further from one edge or both than is given, and one just inside the true gap may be missed. The edges' error also passes into the formation energies of charged states, and of those with a shallow or localised carrier.", "The remaining notes are on the crystal's structure and ground state.", "The crystal lies 20 meV per atom above another structure of this formula, a measured one (COD 9009004) in space group Fm-3m."]}, "run_times": {"this_property": ["Our DFT code, r²SCAN single point (12 atoms, 54 k-points): 9 s on 4 vCPUs (AMD EPYC).", "Our DFT code, HSE06 single point (12 atoms, 45 k-points): 27 s on 16 vCPUs (AMD EPYC).", "Our DFT code, r²SCAN single point with band energies (12 atoms, 108 k-points, bands at 4 k-points): 12 s on 4 vCPUs (AMD EPYC).", "Our DFT code, r²SCAN DFPT Γ-point phonons, permittivity and Born charges with their ground state (12 atoms, 54 k-points, further k-points of its own for the field's response): 25 s on 16 vCPUs (AMD EPYC).", "pydefect, finite-size charge corrections, 21 runs: 2 to 4 s each on 4 vCPUs (AMD EPYC), summing to 59 s.", "Our DFT code, r²SCAN single point, 4 runs (1 k-point): from 20 s (49 atoms, charged cell) to 31 s (49 atoms, spin-polarised) on 4 vCPUs (Intel Xeon), summing to 1.7 min.", "Its runs, timed or not, include those on the perfect crystal, and any on an element, but not those behind its hull of competing phases."]}}